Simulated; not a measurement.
{"material": "LuIr3B2", "space_group": "P6/mmm (191)", "method": "Plane-wave PAW DFT in our DFT code, on a perfect, fully ordered crystal, which may really be disordered, or stable only at another pressure or temperature. The main method, r²SCAN, relaxed it at 0 K within its space group, and searched its primitive cell for a lower electronic or magnetic state. Its Fermi surface is in r²SCAN, PBEsol, LAK (the meta-GGA of Lebeda, Aschebrock and Kümmel), HSE06 and r²SCAN with spin–orbit coupling, all from that structure and any moments, with no further search. Spin–orbit coupling is left out unless it's named. The interpolated bands were cut into sheets at a row of energies, for a thermal mean at 295 K, and Chambers's formula was summed over the electrons' semiclassical orbits on them, without magnetic breakdown. Except in any section on phonons, the scattering isn't calculated. Every state is assumed to have either the same mean free path λ or the same relaxation time, whose size then cancels from the weak-field Hall coefficient. In PBEsol and r²SCAN with spin–orbit coupling the sheets are the program's coarser ones, since the run with the usual ones failed. The Hall tensors for assumed scattering in PBEsol and r²SCAN with spin–orbit coupling, at 295 K, and any bands' parts of them, come instead from further runs, in which our own code summed the weak-field limit of Chambers's formula over the sheets' triangles, with no orbits. Those sheets were cut at the usual accuracy.", "definitions": "The Hall tensor R is that of E = (R B) × J, and is negative for electrons. Its mean is a third of its trace. The Hall density is 1/|eR|, from that mean, and counts the carriers only for a single round pocket. ρλ is the resistivity times an equal path, and its mean is that of the mean conductivity. The Hall mobility is the size of the mean R over the mean resistivity, so in an anisotropic metal it mixes directions. It's left out where the anisotropy is extreme, or puts it above the mobility for every choice of axes. The ballistic conductance is per area of the named plane. x lies along a, y in the plane of a and b, and z at right angles to both.", "tests": "Our tests, as shares of a Hall tensor's largest component (or of 0.5e-10 m³/C, if that is more), for assumed scattering: in the main method, finer meshes and sheets moved about 4,000 metals' tensors at 0 K by a median 0.3%, about one in 100 by over 10%, and the worst by 56%. Our own sum over the triangles stands in for the orbits where the usual sheets failed, where ρλ differs over tenfold between directions, or where the tensors at 0 and 295 K lie very far apart. In PBEsol, VASP with BoltzTraP2 repeated 131 cells of up to 8 atoms within a median 2.5% for equal paths and 5% for equal times, though a tenth were over about 20% off, and the worst 73%. The finer settings moved the mean transverse magnetoresistance at 100 T nm by a median 0.3% of itself and up to 20%, where it's over 0.001%. HSE06's k-mesh is twice as coarse as the others', and neither it nor the phonons' meshes were tested.", "lab_check": "Our Hall coefficients missed their lab check, which was fixed beforehand for equal paths. In 15 nonmagnetic compounds at room temperature, two of them silicides and none an aluminide, the main method's differed from the measured ones by a median 59%, with one sign wrong, and 5 of 14 elements' signs were wrong too. For equal times the compounds' differed by 57%, with no sign wrong. With the phonons' own scattering they differed by 39%, with no sign wrong, in the 14 that gave a value. Most of the measurements are of films or were read off figures, and three doubtful ones were left out. Other studies of three of our worst misses, which we looked for only afterwards, differ from those used by up to tenfold and lie nearer to ours, so these figures may overstate our errors up to twofold.", "series": ["Crystals in P6/mmm with 2 B, 3 Ir and 1 X in the primitive cell: Hall coefficients", "Crystals in P6/mmm with 2 B, 1 Lu and 3 X in the primitive cell: Hall coefficients"], "doubts": ["Some of these results are doubtful; see the notes after them."], "with_the_phonons'_scattering": "Its phonons weren't calculated, so its stability is unchecked too.", "Hall_coefficient_at_295_K_for_assumed_scattering_1e-10_m3_C": {"r²SCAN": {"equal_mean_free_paths": {"field along a": 1.37, "field along c": -4.93, "mean": -0.73}, "equal_relaxation_times": {"field along a": 2.62, "field along c": -4.98, "mean": 0.086}}, "PBEsol": {"equal_mean_free_paths": {"field along a": 1.08, "field along c": -6.84, "mean": -1.56}, "equal_relaxation_times": {"field along a": 2.5, "field along c": -6.68, "mean": -0.565}}, "LAK": {"equal_mean_free_paths": {"field along a": 2.16, "field along c": -4.27, "mean": 0.019}, "equal_relaxation_times": {"field along a": 3.17, "field along c": -4.98, "mean": 0.456}}, "HSE06": {"equal_mean_free_paths": {"field along a": 2.22, "field along c": -1.95, "mean": 0.832}, "equal_relaxation_times": {"field along a": 4.66, "field along c": -0.823, "mean": 2.83}}, "r²SCAN with spin–orbit coupling": {"equal_mean_free_paths": {"field along a": 1.63, "field along c": -2.61, "mean": 0.217}, "equal_relaxation_times": {"field along a": 4.16, "field along c": -0.54, "mean": 2.59}}}, "its_mean_for_equal_paths": {"sign": "The methods disagree on its sign.", "range_across_methods_1e-10_m3_C": 2.39, "as_percent_of_their_mean_size": 360.0, "equal_times_give_the_opposite_sign_in": ["r²SCAN"]}, "from_that_mean": {"PBEsol": {"sign": "as of electrons", "Hall_density_1e22_per_cm3": 4.0, "Hall_density_per_atom": 0.526, "Hall_mobility_for_each_nm_of_path_cm2_V_s": 1.02}, "HSE06": {"sign": "as of holes", "Hall_density_1e22_per_cm3": 7.5, "Hall_density_per_atom": 0.988, "Hall_mobility_for_each_nm_of_path_cm2_V_s": 0.44}}, "by_band_in_r²SCAN_for_equal_paths": {"about": "The bands near the Fermi level, upwards in energy, but for those with next to no part. Two that a screw axis sticks together on a face of the zone count as one.", "bands": [{"percent_of_the_conductivity": 50.4, "part_of_the_mean_Hall_coefficient_1e-10_m3_C": 4.86}, {"percent_of_the_conductivity": 41.2, "part_of_the_mean_Hall_coefficient_1e-10_m3_C": -3.63}, {"percent_of_the_conductivity": 8.4, "part_of_the_mean_Hall_coefficient_1e-10_m3_C": -1.95}]}, "magnetoresistance": {"about": "The rise of the resistivity in a field, in % and to no finer than 0.001, for equal paths. It depends only on the field times the path. A mean is over fields and currents along x, y and z. These values have no lab check.", "transverse_mean": {"r²SCAN": {"100 T nm": 2.0, "1000 T nm": 47.0}, "PBEsol": {"100 T nm": 2.0, "1000 T nm": 47.0}, "LAK": {"100 T nm": 1.8, "1000 T nm": 48.0}, "HSE06": {"100 T nm": 1.6, "1000 T nm": 53.0}, "r²SCAN with spin–orbit coupling": {"100 T nm": 1.9, "1000 T nm": 48.0}}, "longitudinal_mean": {"r²SCAN": {"100 T nm": 0.88, "1000 T nm": 13.0}, "PBEsol": {"100 T nm": 0.9, "1000 T nm": 14.0}, "LAK": {"100 T nm": 0.78, "1000 T nm": 13.0}, "HSE06": {"100 T nm": 0.66, "1000 T nm": 11.0}, "r²SCAN with spin–orbit coupling": {"100 T nm": 0.77, "1000 T nm": 13.0}}, "in_r²SCAN_at_100_T_nm": {"field along x": {"current along x": 1.1, "current along y": 2.6, "current along z": 2.1}, "field along y": {"current along x": 2.6, "current along y": 1.2, "current along z": 2.1}, "field along z": {"current along x": 1.2, "current along y": 1.2, "current along z": 0.28}}}, "Fermi_surface": {"r²SCAN": {"rho_lambda_1e-16_ohm_m2": {"along a": 25.1, "along c": 8.89, "mean": 15.6}, "mean_speed_1e5_m_s": 6.15, "ballistic_conductance_1e15_S_m2": {"(0001)": 0.664, "(10-10)": 0.341, "(11-20)": 0.343, "(10-11)": 0.605}}, "PBEsol": {"rho_lambda_1e-16_ohm_m2": {"along a": 25.6, "along c": 8.44, "mean": 15.3}, "mean_speed_1e5_m_s": 5.95, "ballistic_conductance_1e15_S_m2": {"(0001)": 0.692, "(10-10)": 0.337, "(11-20)": 0.339, "(10-11)": 0.627}}, "LAK": {"rho_lambda_1e-16_ohm_m2": {"along a": 24.7, "along c": 9.94, "mean": 16.5}, "mean_speed_1e5_m_s": 6.04, "ballistic_conductance_1e15_S_m2": {"(0001)": 0.606, "(10-10)": 0.34, "(11-20)": 0.342, "(10-11)": 0.558}}, "HSE06": {"rho_lambda_1e-16_ohm_m2": {"along a": 26.2, "along c": 12.2, "mean": 18.9}, "mean_speed_1e5_m_s": 6.78, "ballistic_conductance_1e15_S_m2": {"(0001)": 0.509, "(10-10)": 0.316, "(11-20)": 0.316, "(10-11)": 0.473}}, "r²SCAN with spin–orbit coupling": {"rho_lambda_1e-16_ohm_m2": {"along a": 26.9, "along c": 9.36, "mean": 16.6}, "mean_speed_1e5_m_s": 5.57, "ballistic_conductance_1e15_S_m2": {"(0001)": 0.631, "(10-10)": 0.319, "(11-20)": 0.319, "(10-11)": 0.572}}}, "at_0_K": {"Hall_coefficient_1e-10_m3_C": {"r²SCAN": {"equal_mean_free_paths": {"field along a": 1.51, "field along c": -2.4, "mean": 0.208}, "equal_relaxation_times": {"field along a": 2.37, "field along c": -4.62, "mean": 0.042}}}, "largest_change_of_a_component_with_finer_meshes_and_sheets_in_r²SCAN": {"equal_mean_free_paths": {"1e-10_m3_C": 0.039, "percent_of_the_largest_component": 1.6}, "equal_relaxation_times": {"1e-10_m3_C": 0.005, "percent_of_the_largest_component": 0.1}}}, "second_code": {"method": "VASP 6.6.1's PBEsol bands on the same structure, interpolated by BoltzTraP2 and summed at 295 K by our own code. That interpolation converges slowly where bands cross, so its values on a coarser mesh are given too.", "Hall_coefficient_1e-10_m3_C_from_4410_distinct_k_points": {"equal_mean_free_paths": {"field along a": 1.05, "field along c": -6.51, "mean": -1.47}, "equal_relaxation_times": {"field along a": 2.38, "field along c": -6.46, "mean": -0.568}}, "Hall_coefficient_1e-10_m3_C_from_1870_distinct_k_points": {"equal_mean_free_paths": {"field along a": 1.72, "field along c": -6.86, "mean": -1.14}, "equal_relaxation_times": {"field along a": 3.4, "field along c": -6.52, "mean": 0.092}}, "largest_difference_from_dft's_PBEsol_as_percent_of_its_largest_component": {"equal_mean_free_paths": 4.9, "equal_relaxation_times": 3.4}}, "copper_calculated_likewise": {"Hall_coefficient_at_295_K_1e-10_m3_C": {"with_the_phonons'_scattering": {"r²SCAN": -0.399, "PBEsol": -0.389, "RPBE": -0.477}, "equal_mean_free_paths": {"r²SCAN": -0.357, "PBEsol": -0.358, "LAK": -0.35, "HSE06": -0.375}, "equal_relaxation_times": {"r²SCAN": -0.452, "PBEsol": -0.453, "LAK": -0.444, "HSE06": -0.472}}, "transverse_magnetoresistance_at_100_T_nm_percent": {"r²SCAN": 0.027, "PBEsol": 0.027, "LAK": 0.027, "HSE06": 0.028}}, "structure_in_r²SCAN": {"conventional_cell": {"lengths_A": [5.4147, 5.4147, 3.1112], "angles_deg": [90.0, 90.0, 120.0]}, "primitive_vectors_A": [[5.4147, 0.0, 0.0], [-2.7074, 4.6893, 0.0], [0.0, 0.0, 3.1112]], "fractional_sites": [["Lu", 0.0, 0.0, 0.0], ["Ir", 0.5, 0.0, 0.5], ["Ir", 0.0, 0.5, 0.5], ["Ir", 0.5, 0.5, 0.5], ["B", 0.3333, 0.6667, 0.0], ["B", 0.6667, 0.3333, 0.0]]}, "notes_on_the_results": {"doubts": ["The mean Hall coefficient's sign depends on the scattering: r²SCAN's for equal paths is the opposite of that for equal times, and so may be wrong.", "In r²SCAN its bands' parts of the mean Hall coefficient for equal paths nearly cancel, so unequal scattering could change even its sign.", "In r²SCAN its ρλ differs 2.8-fold between directions, so a polycrystal's Hall coefficient can lie far from this mean."]}, "run_times": ["r²SCAN relaxation of the crystal, with a search for lower electronic states, in our DFT code (6 atoms): 55 s on 32 vCPUs (AMD EPYC).", "r²SCAN Fermi sheets at 295 K, with their orbits in a magnetic field, in our DFT code (6 atoms): 306 s on 16 vCPUs (Intel Xeon).", "r²SCAN Fermi sheets at 0 K, with their orbits in a magnetic field, in our DFT code, 2 runs (6 atoms): 17 to 36 s each on 16 vCPUs (AMD EPYC, Intel Xeon).", "PBEsol Fermi sheets at 295 K, with their orbits in a magnetic field, in our DFT code, in which at least one calculation stopped for want of memory: 92 s on 16 vCPUs (Intel Xeon).", "PBEsol Fermi sheets at 295 K, with their orbits in a magnetic field, in our DFT code (6 atoms): 26 s on 16 vCPUs (AMD EPYC).", "LAK Fermi sheets at 295 K, with their orbits in a magnetic field, in our DFT code (6 atoms): 142 s on 16 vCPUs (AMD EPYC).", "HSE06 Fermi sheets at 295 K, with their orbits in a magnetic field, in our DFT code (6 atoms): 116 s on 16 vCPUs (Intel Xeon).", "r²SCAN with spin–orbit coupling Fermi sheets at 295 K, with their orbits in a magnetic field, in our DFT code, in which at least one calculation stopped for want of memory: 66 s on 16 vCPUs (Intel Xeon).", "r²SCAN with spin–orbit coupling Fermi sheets at 295 K, with their orbits in a magnetic field, in our DFT code (6 atoms): 43 s on 16 vCPUs (Intel Xeon).", "PBEsol Fermi sheets at 295 K, for the sum over their triangles, in our DFT code (6 atoms): 105 s on 16 vCPUs (AMD EPYC).", "r²SCAN with spin–orbit coupling Fermi sheets at 295 K, for the sum over their triangles, in our DFT code, 2 runs (6 atoms): 38 to 476 s each on 16 vCPUs (AMD EPYC, Intel Xeon)."]}